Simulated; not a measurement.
{"step": "Ti(N(CH3)2)2Cl2* + H* → Ti(N(CH3)2)Cl2* + HN(CH3)2*", "covered_by": "H*, 9 in the cell, or 6.6 a nm²", "face": "γ-TiAl(110)", "about": "Part of a network of reactions for the thermal atomic layer deposition of TiAl on itself. The slab was cut from the crystal at rev-vdW-DF2's lattice (a = 2.808, c = 4.064 Å), and is 8.4 Å thick, with its lowest 57% of atoms held and Al outermost. Its indices are those of the usual four-atom cell, whose a is √2 times that one. In rev-vdW-DF2 it had the lowest surface energy, by only 1 to 3%, of 8 endings of 5 low-index faces that aren't polar, each in its smallest cell, at chemical potentials midway between those of the film's equilibria with its two neighbouring solids. In rev-vdW-DF2's tests of this slab with Cl, CO and an adatom, a finer k-mesh than the energies' moved an energy of adsorption by up to 0.02 eV (1.3%), a wider cell (where the site was the same) by 0.02 eV (1.4%), and more held layers by 0.09 eV (6.0%), where the percentages are of those energies' mean size. The film is taken to be this form of the crystal, though it may grow in another, or be amorphous. The clean slab has no moment in rev-vdW-DF2, but r²SCAN+rVV10 has a magnetic state that is 5 meV an atom lower, which isn't used.", "method": "Plane-wave PAW DFT in our DFT code. rev-vdW-DF2 made the structures and vibrations, from starts that learned potentials proposed, and r²SCAN+rVV10, optB88-vdW and RPBE are single points on those structures. optB88-vdW is close kin to rev-vdW-DF2, so their agreement shows little. RPBE has no dispersion, so it binds large fragments too weakly, to the slab and to each other. A star marks what is adsorbed. Energies are electronic, with no zero-point energy unless they say so. PET-MAD ran with D3 dispersion. The slab is Al48Ti36, with its lowest 48 atoms held, in a cell of 1.37 nm² by 25 Å, with a dipole correction. Its k-mesh is 2×2 shifted for structures and 3×3 for energies, which are extrapolated from a Gaussian smearing of 0.2 eV. Each energy had a search for lower electronic states. rev-vdW-DF2's also tested for a magnet, and the other methods have spin only where it found one. In a bond or a structure the slab's atoms are marked (s) and the layer's (l), and z is from the slab's highest atom under the layer alone. Atoms count as bonded within 1.22 times the sum of their covalent radii plus 0.1 Å, and hollows of different stacking aren't told apart. Wavenumbers are with the slab held still, so by the reduced mass the stretch of a bond to one of its atoms is too low, by up to about half where that atom is much the lighter. The layer is held still too, so the stretch of a heavy atom's bond to one of its light atoms can be several times too low. The layer's copies are spectators, and whatever the equation names is added to them. Every structure has that same count, which stay whole on the slab but are arranged anew, and its energy is taken against the layer alone, as its own search arranged it, which needn't be the lowest way. What is added can squeeze the spectators into the rest of a small cell, which can cost more than on a wide face at this coverage. Only a metal atom that is added, bare or in a complex, may bond to spectators, and not if one of its ligands is their like. Any other bond to one counts as another species, and so as another step. Whether such a layer would form, or last at a process's temperature, isn't tested here. Each reactant and product is at its lowest found, in a cell of its own with the whole layer. But Ti(N(CH3)2)2Cl2* was sought by landing the free molecule, so a lower form may lie behind a barrier. A path may pass through such a form, and the values still count from the given one.", "the_layer_alone_in_rev-vdW-DF2": {"copies_by_their_bonds": {"H to 1 Al and 2 Ti": 8, "H to 2 Al and 2 Ti": 1}}, "search": "The learned potential PET-MAD began 18 scans and 40 guesses with the bonds half made, tried tops in 64 further arrangements of the spectators, and refined the lowest. DFT tried 3 of its lowest paths, and a lower one may exist. Moves between sites, of the spectators too, are taken to be faster than the step.", "known_errors": ["Against 15 barriers of small molecules on Ru, Rh, Ir and NiAl, derived from measurements (three are those of functionals that match molecular beams, one of them RPBE), the mean absolute error was 0.41 eV (46% of the mean size) in rev-vdW-DF2, 0.50 (55%) in r²SCAN+rVV10, 0.35 (39%) in optB88-vdW and 0.16 (18%) in RPBE. On average rev-vdW-DF2 put the 7 from the gas 0.56 eV (77%) too low, the 5 splittings on the surface 0.29 eV (31%) too low and the 3 recombinations 0.28 eV (22%) too high. In rev-vdW-DF2, 29 differences between them of over 0.2 eV (0.87 on average) were 58% off, and 86% had the right sign. So rev-vdW-DF2 missed our pass mark (0.2 eV and 25%, with differences under 50% off and 85% right in sign). RPBE met it. Trends between faces are barely tested. No measured case had a halogen, a precursor or a large ligand, or was on Mo or a silicide.", "In all 26 whole reactions that were checked against tabulated enthalpies (of metal halides, carbonyls and RuO₄), all four methods put the way from the gaseous precursor to the film too far uphill, by a mean 1.6 to 1.9 eV a molecule (47% to 57% of the mean size). Their spread doesn't show this error, and how it's shared among the steps is unknown.", "That check is of clean faces. Among spectators only two values were checked, water's binding among O on Ru and CO's barrier to burning among O on Rh (with 0.44 of a layer, against the measured 0.5), and the mean absolute error was 0.18 eV (20% of the mean size) in rev-vdW-DF2, 0.33 (37%) in r²SCAN+rVV10, 0.18 (21%) in optB88-vdW and 0.27 (30%) in RPBE. These are too few for a pass.", "A lower arrangement may exist. A fragment that is no step's reactant has seldom had such a start.", "Of 161 random states and tops on covered faces, a search twice as long from another seed found one lower by over 0.1 eV for 29 (18%), by 1.12 eV at most, and only a higher one for 25. It found one for 1 of the 2 that had none.", "In 14 random cases with no spin in the narrower cells, VASP's r²SCAN+rVV10 gave the saddles' heights over their two ends within 0.008 eV of this program's on average (1.0% of their mean size), and 0.04 eV at worst."], "outcome": "The top is a saddle that was converged on DFT's forces, with a negative curvature along its mode. DFT relaxations from its two sides gave the structures before and after it. Those could stop at 0.05 eV/Å, so either may be a shelf and no true minimum. It's the highest point of a path of several stages, not all of which DFT followed.", "top_above_the_reactants_eV": {"covered": {"rev-vdW-DF2": 1.88, "r²SCAN+rVV10": 1.99, "optB88-vdW": 1.93, "RPBE": 1.75, "range": "0.24 eV, 13% of their mean size (0.11 eV without RPBE)"}, "clean": {"rev-vdW-DF2": 1.6, "r²SCAN+rVV10": 1.72, "optB88-vdW": 1.65, "RPBE": 1.45}}, "rates": {"about": "By transition-state theory, at kT/h over the highest in free energy of the top and the two sides, with no tunnelling, diffusion or count of equivalent paths. Where two fragments meet, a constant is per site, and is to be multiplied by both coverages. The adsorbate's atoms vibrate harmonically on a rigid slab, with imaginary modes and those under 50 cm⁻¹ raised to that, which understates the entropy of what is loosely bound. They leave out the layer's own vibrations and the entropy of its arrangements. The products apart have no energy here, so no rise to them is counted.", "°C": [200, 300, 400], "forward": {"rev-vdW-DF2_zero_point_change_to_the_top_eV": -0.05, "rev-vdW-DF2_prefactor_over_the_top_at_300_°C_per_s": "2.7e+13", "log10_rate_constant_per_s": {"rev-vdW-DF2": [-6.1, -2.7, -0.2], "r²SCAN+rVV10": [-7.3, -3.6, -1.0], "optB88-vdW": [-6.7, -3.1, -0.6], "RPBE": [-4.8, -1.5, 0.8], "range": [2.5, 2.1, 1.8], "range_without_RPBE": [1.2, 0.9, 0.8]}}}, "in_rev-vdW-DF2": {"apart": {"Ti(N(CH3)2)2Cl2*": "Ti to 4 Al and 1 Ti; N to 1 Al (×2); Cl to 1 Al (×2)", "H*": "H to 1 Al and 2 Ti"}, "along_the_path": {"before": {"eV_against_the_top_on_the_structures_mesh": -1.41, "parting_Ti1–N6_Å": 2.24, "forming_N6–H22_Å": 3.45, "bonded": "Ti to 4 Al and 1 Ti; N to 1 Al (×2); Cl to 1 Al (×2); H to 1 Al"}, "top": {"eV_against_the_top_on_the_structures_mesh": 0.0, "parting_Ti1–N6_Å": 2.42, "forming_N6–H22_Å": 1.41, "bonded": "Ti to 4 Al and 1 Ti; N to 1 Al (×2); Cl to 1 Al (×2); H to 1 Al"}, "after": {"eV_against_the_top_on_the_structures_mesh": -1.07, "parting_Ti1–N6_Å": 2.33, "forming_N6–H22_Å": 1.03, "bonded": "Ti to 4 Al and 1 Ti; N to 1 Al; Cl to 1 Al (×2)"}}, "at_the_top": {"bonds_to_the_slab_Å": {"Ti1–Al(s)": [2.82, 2.83, 2.85, 2.9], "Ti1–Ti(s)": [2.9], "N6–Al(s)": [2.25], "N15–Al(s)": [1.96], "Cl20–Al(s)": [2.39], "Cl21–Al(s)": [2.4], "H22–Al(s)": [1.81]}, "own_bonds_Å": {"Ti1–N6": 2.42, "C2–N6": 1.48, "N6–C7": 1.49, "Ti1–N15": 2.25, "C11–N15": 1.48, "N15–C16": 1.48, "Ti1–Cl20": 2.43, "Ti1–Cl21": 2.43}, "bader_charge_e": -1.92, "bader_charges_e": {"Ti1": 1.29, "C2": 0.29, "N6": -1.12, "C7": 0.29, "C11": 0.3, "N15": -1.35, "C16": 0.3, "Cl20": -0.77, "Cl21": -0.77}, "work_function_eV": {"the_layer_alone": 3.92, "with_it": 3.56}, "moment_of_the_cell_μB": 0.52, "wavenumbers_cm-1": "1253i 61 80 85 120 125 133 144 157 168 179 185 196 211 223 241 254 261 282 291 298 308 319 340 387 422 489 514 849 889 899 1000 1013 1068 1074 1090 1091 1114 1122 1188 1196 1384 1384 1407 1413 1418 1420 1424 1430 1434 1439 1442 1449 1452 2849 2890 2900 2907 2922 2940 2972 2982 3031 3033 3039 3046", "to_the_nearest_spectators_Å": ["H4–H(l) 2.37", "H14–H(l) 2.55", "H22–H(l) 2.68"], "structure_Å": "Ti1 0.00 0.00 1.71; C2 2.99 -1.28 2.81; H3 3.66 -2.16 2.81; H4 3.46 -0.49 2.21; H5 2.88 -0.92 3.84; N6 1.67 -1.67 2.25; C7 1.11 -2.71 3.15; H8 1.90 -3.42 3.44; H9 0.71 -2.24 4.07; H10 0.31 -3.26 2.65; C11 -1.12 2.80 2.73; H12 -1.94 3.56 2.70; H13 -0.82 2.67 3.79; H14 -0.26 3.21 2.18; N15 -1.58 1.53 2.15; C16 -2.85 1.19 2.84; H17 -3.53 2.06 2.83; H18 -3.36 0.35 2.36; H19 -2.66 0.91 3.90; Cl20 -1.67 -1.60 2.46; Cl21 1.72 1.52 2.52; H22 1.95 -2.66 1.30; Ti(s) -0.01 0.06 -1.19; Al(s) -1.84 -1.45 0.07; Al(s) 1.80 -1.38 0.02; Al(s) -1.81 1.55 0.20; Al(s) 1.84 1.57 0.12; H(l) 3.61 -1.34 0.01; H(l) 0.08 4.34 -0.08; H(l) 3.71 -4.13 -0.10"}}, "doubts": ["Some of these results are doubtful; see the notes after them."], "notes_on_the_results": {"doubts": ["Ti(N(CH3)2)2Cl2* has a moment, but r²SCAN+rVV10 would make the whole slab a magnet. So that method ran without spin, and its energy includes rev-vdW-DF2's change with spin, of 0.00 eV.", "The top has a moment, but r²SCAN+rVV10 would make the whole slab a magnet. So that method ran without spin, and its energy includes rev-vdW-DF2's change with spin, of -0.01 eV.", "Past the top the new bond has formed, but the products are still joined. DFT didn't follow the rest of the way, so the barrier may be too low."]}, "run_times": ["a search for a fragment's layers with the learned potential PET-MAD (116 atoms): 2,488 s on 16 vCPUs (AMD EPYC).", "anneals by molecular dynamics, and relaxations with a learned potential, and not DFT (93 atoms): 123 s on one shared H100.", "relaxations with a learned potential, and not DFT (93 atoms): 2 s on one shared H100.", "rev-vdW-DF2 relaxation of a slab in our DFT code, 5 runs (93 atoms): 52 to 129 s each on 16 vCPUs (AMD EPYC, Intel Xeon).", "rev-vdW-DF2 single point on a slab in our DFT code, with a search for lower electronic states, 6 runs (93 to 115 atoms): 21 to 782 s each on 16 vCPUs (AMD EPYC, Intel Xeon).", "a search for a fragment's poses with the learned potential PET-MAD (105 atoms): 1,780 s on 16 vCPUs (AMD EPYC).", "a search for a step's saddles with the learned potential PET-MAD, 2 runs (106 to 115 atoms): 2,287 to 2,635 s each on 16 vCPUs (AMD EPYC).", "a search for a fragment's poses among spectators with the learned potential PET-MAD (114 atoms): 899 s on 16 vCPUs (AMD EPYC).", "rev-vdW-DF2 search for a saddle and its ends in our DFT code, with the learned potential PET-MAD choosing the steps (115 atoms): 2,331 s on 16 vCPUs (Intel Xeon).", "r²SCAN+rVV10 single point on a slab in our DFT code, with a search for lower electronic states, 3 runs (93 to 115 atoms): 170 to 355 s each on 16 vCPUs (AMD EPYC, Intel Xeon).", "optB88-vdW single point on a slab in our DFT code, with a search for lower electronic states, 2 runs (93 atoms): 55 to 76 s each on 16 vCPUs (AMD EPYC).", "RPBE single point on a slab in our DFT code, with a search for lower electronic states, 2 runs (93 atoms): 45 to 141 s each on 16 vCPUs (Intel Xeon).", "rev-vdW-DF2 single point on a slab in our DFT code, with a search for lower electronic states (115 atoms): 104 s on 32 vCPUs (AMD EPYC).", "optB88-vdW single point on a slab in our DFT code, with a search for lower electronic states (115 atoms): 105 s on 32 vCPUs (AMD EPYC).", "RPBE single point on a slab in our DFT code, with a search for lower electronic states (115 atoms): 106 s on 32 vCPUs (AMD EPYC).", "rev-vdW-DF2 force constants of an adsorbate by finite differences in our DFT code, 4 runs (115 atoms): 845 to 2,111 s each on 16 vCPUs (AMD EPYC, Intel Xeon)."]}